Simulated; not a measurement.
{"formula": "Nd2MoO4(SeO3)2", "space_group": "P-1", "property": "lattice thermal conductivity", "of": {"temperature_K": 600}, "method": {"name": "the phonons' Boltzmann equation with three-phonon, four-phonon and isotope scattering, and wave-like tunnelling between branches, on forces from r²SCAN", "program": "Our DFT code, phono3py 4.13 and FourPhonon 1.3, with our own scripts for the force constants", "known_error": "In our test of r²SCAN near 300 K on 7 crystals with such strongly damped phonons, it was typically a factor of 1.4 from the measured value, and mostly too low."}, "notes": ["The conductivity is a mean over directions, for the perfect lattice as it is at 0 K, whether or not that survives to this temperature.", "The force constants were fitted to the forces in 142 randomly displaced supercells, with Born charges found by perturbation theory in our DFT code with r²SCAN.", "The strongest bonds set the cubic forces' share, which says little of a loosely held atom.", "The carriers' medians are weighted by the heat that each mode carries, and that of the free path needn't be the product of the other two. These medians follow whichever modes still carry the heat, so more scattering can raise them.", "Branches are counted from the lowest at each wavevector.", "The phonons' mesh has 189 wavevectors, and a listed mode's share of the heat is that of all its equivalent wavevectors together. The modes nearest Γ also stand for the longer waves that the mesh misses, so their shares, and those of the lowest frequencies, depend on the mesh. The four-phonon rates are sampled at random, so the lifetime and share of a mode that is scattered mostly that way can be far off.", "Tunnelling between branches is in the conductivity, and is left out of the shares of the heat and of the medians.", "The 4f levels of Nd, which scatter phonons and hold heat in a real crystal, are left out.", "An element's sites are numbered in the order in which the structure lists them.", "Wavevectors q are in the reciprocal axes of the conventional cell.", "Our tests of these vibrations against measurement had no crystal with a partly filled 4f shell in the core.", "The remaining notes are on the crystal's structure and ground state.", "Nd is calculated as trivalent, with its 4f electrons held in the core, so their moment and levels are left out. Its PAW file is pslibrary's, regenerated with an added f projector that was set by agreement with VASP.", "The gap in r²SCAN is usually too narrow, but the 4f levels that are left out, above all Pr's and Tb's, can really lie inside a wide gap, and make the real one narrower still."], "caution": "Some of these results are doubtful; see the notes after them.", "structure": {"cell": {"a": 5.38, "b": 6.916, "c": 12.628, "alpha": 85.59, "beta": 83.86, "gamma": 70.03}, "sites": [["Nd", "2i", 0.0858, 0.3858, 0.3523], ["Nd", "2i", 0.1678, 0.1969, 0.048], ["Mo", "2i", 0.3633, 0.7769, 0.4405], ["Se", "2i", 0.2615, 0.9254, 0.7765], ["Se", "2i", 0.3963, 0.6038, 0.132], ["O", "2i", 0.1202, 0.7361, 0.7794], ["O", "2i", 0.1442, 0.9931, 0.9039], ["O", "2i", 0.1454, 0.6272, 0.4694], ["O", "2i", 0.1756, 0.0228, 0.3931], ["O", "2i", 0.1835, 0.665, 0.2417], ["O", "2i", 0.1852, 0.5587, 0.0467], ["O", "2i", 0.3574, 0.3434, 0.6468], ["O", "2i", 0.4148, 0.2158, 0.2029], ["O", "2i", 0.4364, 0.832, 0.0812], ["O", "2i", 0.4786, 0.7858, 0.5649]], "relaxed_in": "r²SCAN", "starting_structure": "a measured one from the Crystallography Open Database"}, "values": {"conductivity_W_per_m_K": 1.5, "conductivity_by_axis_W_per_m_K": {"a": 1.6, "b": 1.7, "c": 1.3}, "principal_conductivities_W_per_m_K": [1.3, 1.4, 1.7], "isotopically_pure_conductivity_W_per_m_K": 1.5, "conductivity_in_100_nm_grains_W_per_m_K": 1.3, "conductivity_by_axis_within_one_100_nm_grain_W_per_m_K": {"a": 1.4, "b": 1.5, "c": 1.2}, "frequency_below_which_heat_is_carried_in_100_nm_grains_cm-1": {"50%": 51, "90%": 221}, "percent_of_heat_by_the_lowest_three_branches_in_100_nm_grains": 63, "lattice_thermal_diffusivity_mm2_per_s": 0.57, "isochoric_heat_capacity_MJ_per_m3_K": 2.61, "heat_carriers": {"median_free_path_nm": 11, "median_speed_km_per_s": 2.4, "median_lifetime_ps": 4.6, "percent_of_heat_capacity_that_carries_half_the_heat": 0.6}, "frequency_below_which_heat_is_carried_cm-1": {"50%": 44, "90%": 172}, "percent_of_heat_by_frequency_cm-1": {"0 to 100": 83, "100 to 200": 8, "200 to 300": 2, "300 to 400": 1, "400 to 500": 0, "500 to 600": 0, "600 to 700": 1, "over 700": 4}, "percent_of_heat_by_branch": {"1": 26, "2": 28, "3": 15, "4": 6, "5": 4, "6": 1, "7 to 90": 20}, "modes_that_carry_the_most_heat": [{"branch": 3, "at": "q = (0, 0, 1/3)", "equivalent_wavevectors": 2, "frequency_cm-1": 39, "speed_km_per_s": 4.2, "lifetime_ps": 8.4, "percent_of_heat": 3.2}, {"branch": 2, "at": "q = (0, 1/7, 0)", "equivalent_wavevectors": 2, "frequency_cm-1": 22, "speed_km_per_s": 3.0, "lifetime_ps": 23, "percent_of_heat": 3.2}, {"branch": 2, "at": "q = (1/9, 0, 0)", "equivalent_wavevectors": 2, "frequency_cm-1": 22, "speed_km_per_s": 3.1, "lifetime_ps": 19, "percent_of_heat": 2.8}, {"branch": 1, "at": "q = (0, 1/7, 0)", "equivalent_wavevectors": 2, "frequency_cm-1": 19, "speed_km_per_s": 2.8, "lifetime_ps": 24, "percent_of_heat": 2.8}, {"branch": 1, "at": "q = (0, 0, 1/3)", "equivalent_wavevectors": 2, "frequency_cm-1": 23, "speed_km_per_s": 2.7, "lifetime_ps": 17, "percent_of_heat": 2.7}, {"branch": 3, "at": "q = (1/9, 0, 0)", "equivalent_wavevectors": 2, "frequency_cm-1": 35, "speed_km_per_s": 4.7, "lifetime_ps": 7.4, "percent_of_heat": 2.5}, {"branch": 1, "at": "q = (1/9, 0, 0)", "equivalent_wavevectors": 2, "frequency_cm-1": 20, "speed_km_per_s": 2.7, "lifetime_ps": 20, "percent_of_heat": 2.3}, {"branch": 2, "at": "q = (0, 0, 1/3)", "equivalent_wavevectors": 2, "frequency_cm-1": 27, "speed_km_per_s": 3.0, "lifetime_ps": 10, "percent_of_heat": 2.0}], "heat_capacity_weighted_anharmonic_linewidth_percent_of_frequency": 4.7, "cubic_forces_at_classical_thermal_displacements_percent_of_harmonic": 21, "four_phonon_percent_of_heat_carrying_phonons_scattering": 17, "tunnelling_percent_of_conductivity": 30}, "ground_state": {"method": "r²SCAN", "program": "our DFT code", "energy_above_hull_meV_per_atom": 0, "magnetic_order_without_4f_moments": "none"}, "notes_on_the_results": {"notes": ["The direction of the lowest principal value lies 27° from c.", "The conductivity would be 18% higher without four-phonon scattering, and unchanged in the relaxation-time approximation.", "Our own correction for the longest sound waves, which phono3py's mesh samples poorly, gives 12% of the conductivity.", "The grains' walls are taken to scatter every phonon. The conductivity in grains includes 0.46 W/(m K) of tunnelling, which was calculated again with the walls' scattering added to the modes' widths. The values by axis within one grain include tunnelling.", "Tunnelling isn't calculated again for the mean values without four-phonon scattering and with one isotope of each element, but is held at 0.46 W/(m K).", "By the fitted force constants, the lowest optical mode at Γ is 58 cm⁻¹, with 49% of its kinetic energy on Nd (29% on Nd2 and 20% on Nd1), 22% on O, 18% on Mo and 12% on Se (10% on Se2); and the lowest mode of the waves that double the cell, at q = (0, 0, 1/2), is 33 cm⁻¹, with 46% of its kinetic energy on Nd (41% on Nd2), 32% on Se (20% on Se2 and 12% on Se1) and 21% on O. Under 40 cm⁻¹ the fit can be off by tens of cm⁻¹, and can hide a weak instability. A mode can be low because its atoms are heavy, so these shares needn't show which atom is held most loosely.", "At 600 K its phonons are strongly damped. Heat then also shifts their frequencies, which is left out, and can change the value by a third or more.", "A separate calculation of its harmonic spectrum, by frozen waves, found no imaginary mode at its own wavevectors."]}, "run_times": {"this_property": ["Drawing of randomly displaced supercells: 7 s on 4 vCPUs (AMD EPYC).", "Our DFT code, r²SCAN single point, 140 runs: from 9 s (90 atoms, 3 k-points) to 96 s (150 atoms, 6 k-points) on 16 vCPUs, summing to 63 min.", "Our DFT code, r²SCAN single point, 6 runs (90 atoms, 2 k-points): 28 to 45 s each on 4 vCPUs (Intel Xeon), summing to 3.9 min.", "Our DFT code, r²SCAN DFPT permittivity and Born charges with their ground state (30 atoms, 24 k-points, 96-point k-mesh for the field's response in a reduced basis): 12 min on 16 vCPUs (Intel Xeon).", "phono3py and FourPhonon, phonon Boltzmann transport with three-phonon scattering and randomly sampled four-phonon processes, after a fit of force constants to given forces (30 atoms, 189 three-phonon q-points): 24 min on 32 vCPUs (AMD EPYC).", "Together these used 33 vCPU-hours."]}}